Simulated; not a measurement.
{"formula": "Hf3ZrBN3", "space_group": "Pm-3m", "property": "surface energy and work function", "of": {"face": "(1 1 0)", "termination": "half a plane of Hf2N2, with HfZrBN at 1.63 Å beneath it as cut"}, "method": {"name": "r²SCAN on a slab", "program": "dft", "known_error": "In our r²SCAN tests, work functions were 0.2 eV too low on average and up to 0.7 (37 faces of 16 crystals), and five elements' mean surface energies within 21% of measurement; compounds' are untested."}, "notes": ["The surface stress is rough: in our test on one face of a metal, it went from 0.8 to 1.9 N/m with the mesh and the thickness.", "The cut leaves half of one plane on each side, and a face that ends in a whole plane can have very different values.", "The slab is bare and stoichiometric. A learned potential (PET-OMat) chose its cut and starting positions, from which r²SCAN relaxed it. A reconstruction may have been missed, and no other thickness was tried.", "The values leave out spin–orbit coupling."], "structure": {"cell": {"a": 4.608}, "sites": [["Hf", "3c", 0, 0.5, 0.5], ["Zr", "1a", 0, 0, 0], ["B", "1b", 0.5, 0.5, 0.5], ["N", "3d", 0.5, 0, 0]], "relaxed_in": "r²SCAN", "starting_structure": "a calculated one, made by putting other elements into a structure from the Materials Project or the Crystallography Open Database and relaxing it with the learned potential PET-OMat", "slab": {"atoms": 32, "thickness_A": 13.0, "surface_cell": {"a": 4.61, "b": 6.52, "gamma": 90.0}}}, "values": {"surface_energy_J_per_m2": 2.5, "work_function_eV": 2.56, "tensile_surface_stress_averaged_over_directions_N_per_m": 1.5, "outer_atoms_move_out_from_slab_middle_A": {"Hf": -0.2, "N": -0.17}}, "ground_state": {"method": "r²SCAN", "program": "dft", "energy_above_hull_meV_per_atom": 8, "magnetic_order": "none"}, "notes_on_the_results": {"notes": ["The cut breaks 26.6 Hf–Hf (3.26 Å), 20.0 Hf–Zr (3.26 Å), 13.3 Hf–N (2.30 Å), 6.7 Hf–B (2.30 Å) and 6.7 Zr–N (2.30 Å) bonds per nm², for the two new faces together."]}, "run_times": {"this_property": ["The learned potential PET-OMat, first guess at the structure, which DFT may not use (8 atoms): 9 s on 4 vCPUs (AMD EPYC).", "The learned potential PET-OMat, screening and relaxations of candidate slabs, 3 runs (at most 112 atoms): from 33 s (1 face) to 53 s (7 faces) on 16 vCPUs (AMD EPYC), summing to 2.1 min.", "r²SCAN relaxation in a fixed cell (24 atoms, 64 k-points, cell with vacuum, 6 steps): 66 s on 4 vCPUs (Intel Xeon).", "r²SCAN single point (24 atoms, 144 k-points, cell with vacuum): 15 s on 16 vCPUs (AMD EPYC).", "r²SCAN single point (8 atoms, 2,160 k-points): 18 s on 4 vCPUs (Intel Xeon 6975P-C).", "r²SCAN relaxation in a fixed cell, 3 runs (cell with vacuum): from 32 s (32 atoms, 48 k-points, 6 steps) to 71 s (40 atoms, 32 k-points, 7 steps) on 16 vCPUs (AMD EPYC), summing to 2.8 min.", "r²SCAN single point, 3 runs (cell with vacuum): from 45 s (32 atoms, 108 k-points) to 1.7 min (40 atoms, 72 k-points) on 16 vCPUs (AMD EPYC), summing to 3.8 min.", "r²SCAN single point, 2 runs (8 atoms): 94 s (2,160 k-points) and 1.7 min (2,304 k-points) on 4 vCPUs (Intel Xeon).", "Together these used 2.7 vCPU-hours.", "These runs were for 4 cuts of its faces together."]}}